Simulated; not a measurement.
{"formula": "Mg2Ni3Cu", "space_group": "R-3m", "property": "orbital make-up of the electronic states", "method": {"name": "r²SCAN, with Löwdin's projections of the states", "program": "our DFT code", "known_error": "In our tests on 61 crystals, our DFT code and VASP agreed within 0.05 eV on a centre and 1 point on a share nine times in ten, but another choice of orbitals often changes a share by 10 to 60% of itself, and typically moves a centre by 0.1 eV, or by 0.3 for an early metal's d and 0.7 for a metal's p."}, "notes": ["Our DFT code projects the states on free atoms' orbitals, made orthogonal by Löwdin's method, and our own script averages over energy, so counts and shares are approximate.", "A shell's centre is the mean energy of the middle 80% of its filled states, over all its element's atoms, and its marks are the means around their 10% and 90% points. Its count includes its share of the bonds, so a formally empty shell has one too.", "Energies are from the Fermi level, and states are counted down to −12 eV. A shell may have gaps between its marks, so its centre is a mean and needn't be a level. Weight in a distant band can pull a mark far out, and the centre too.", "Densities of states are of both spins, and are converged to about 5%, except beside narrow peaks and in dips. Those at the Fermi level are averaged over about 0.1 eV, so beside a steep edge they take in its tail.", "The rest of the states lies in shells that aren't named, such as most elements' outer s, or in no orbital, as between the atoms. Most metals' empty p shells aren't projected on, so their neighbours' counts and shares take in part of that weight."], "values": {"filled_shells": {"Ni 3d": {"electrons_per_atom": 9.0, "centre_eV": -1.7, "lower_mark_eV": -3.4, "upper_mark_eV": -0.5}, "Cu 3d": {"electrons_per_atom": 9.8, "centre_eV": -3.34, "lower_mark_eV": -4.2, "upper_mark_eV": -1.6}}, "states_at_the_fermi_level_per_eV_per_atom": 0.71, "mean_states_per_eV_per_atom_in_ranges_from_the_fermi_level": {"−1.5 to 0 eV": 1.55, "−0.3 to 0 eV": 0.92, "0 to 0.3 eV": 0.61, "0 to 1.5 eV": 0.46}, "shares_at_the_fermi_level_percent": {"Ni 3d": 68, "Cu 3d": 4, "the rest": 28}, "states_at_the_fermi_level_per_eV_per_atom_of_its_element": {"Ni 3d": 0.97, "Cu 3d": 0.18}}, "structure": {"cell": {"a": 4.803, "c": 11.794}, "sites": [["Mg", "6c", 0, 0, 0.3763], ["Ni", "9d", 0.5, 0, 0.5], ["Cu", "3a", 0, 0, 0]], "relaxed_in": "r²SCAN", "starting_structure": "a calculated one from the Alexandria database"}, "ground_state": {"method": "r²SCAN", "program": "our DFT code", "energy_above_hull_meV_per_atom": 19, "magnetic_order": "none"}, "notes_on_the_results": {"notes": ["Within 1.5 eV of the Fermi level the density of states, per eV and atom and averaged over about 0.1 eV, is highest (2.26) at −1.15 eV. Within 1.5 eV of the Fermi level it is lowest (0.35) at +0.85 eV."]}, "run_times": {"this_property": ["Our DFT code, r²SCAN single point with density of states (6 atoms, 9×9×9 k-mesh, 17×17×17 k-mesh for the density of states): 17 s on 16 vCPUs (AMD EPYC)."]}}